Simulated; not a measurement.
{"formula": "Ca2SiO4", "space_group": "Pnma", "property": "lattice thermal conductivity", "of": {"temperature_K": 300}, "method": {"name": "harmonic phonons by finite displacements in r²SCAN", "program": "Our DFT code for the forces and phonopy 4.13 for the interpolation, with our own scripts for the force constants and sums", "known_error": "In our tests of r²SCAN, 11 of 136 crystals with a measured structure had an imaginary mode, and in 7 crystals whose lowest mode was at 20i to 73i cm⁻¹, VASP's lay within 9 cm⁻¹ of it."}, "notes": ["Wavevectors q are in the reciprocal axes of the conventional cell.", "The remaining notes are on the crystal's structure and ground state.", "A crystal with this formula and space group has been made, but this one began from another, predicted structure, and needn't have the same arrangement of atoms.", "The gap in r²SCAN is typically 20 to 30% too narrow, by our tests."], "caution": "Some of these results are doubtful; see the notes after them.", "structure": {"cell": {"a": 9.698, "b": 7.015, "c": 5.345}, "sites": [["Ca", "4a", 0, 0, 0], ["Ca", "4c", 0.151, 0.25, 0.4904], ["Si", "4c", 0.3211, 0.25, 0.9917], ["O", "4c", 0.1527, 0.25, 0.9492], ["O", "4c", 0.3653, 0.25, 0.2892], ["O", "8d", 0.1181, 0.5609, 0.356]], "relaxed_in": "r²SCAN", "starting_structure": "a calculated one from the Materials Project"}, "values": {"conductivity_W_per_m_K": null}, "ground_state": {"method": "r²SCAN", "program": "our DFT code", "energy_above_hull_meV_per_atom": 40, "magnetic_order": "none"}, "notes_on_the_results": {"notes": ["No conductivity was calculated, since the Boltzmann equation needs every phonon to be real.", "There are imaginary modes at 4 of the 8 wavevectors that were calculated. The lowest calculated mode is 53i cm⁻¹ at q = (1/2, 0, 1/2). It has 48% of its kinetic energy on Ca and 46% on O. O moves furthest. So the crystal would distort at 0 K, unless zero-point motion prevents it. Heat can make such a structure stable, which harmonic phonons can't show.", "The remaining notes are on the crystal's structure and ground state.", "The crystal lies 40 meV per atom above another structure of this formula, a measured one (COD 9014595) in space group Pnma too but with its atoms arranged differently."]}, "run_times": {"this_property": ["Our DFT code, r²SCAN single point (28 atoms, 32 k-points): 26 s on 4 vCPUs (AMD EPYC).", "Our DFT code, r²SCAN single point, 114 runs: from 8 s (28 atoms, 32 k-points) to 22 s (56 atoms, 16 k-points) on 16 vCPUs (AMD EPYC), summing to 29 min.", "Our DFT code, r²SCAN DFPT permittivity and Born charges with their ground state (28 atoms, 36 k-points, further k-points of its own for the field's response): 17 s on 16 vCPUs (AMD EPYC).", "phonopy, phonon spectrum and thermal properties from given force constants (28 atoms): 14 s on 4 vCPUs (Intel Xeon).", "phonopy, phonon density of states from given force constants (28 atoms): 4 s on 4 vCPUs (Intel Xeon).", "Together these used 7.8 vCPU-hours."]}}